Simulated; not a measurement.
{"material": "amorphous Si₉₂B₈ oxynitride with 92% N", "nominal_atomic_percent": {"B": 3.42, "N": 52.73, "O": 4.58, "Si": 39.27}, "how_its_cells_were_made": "The learned potential PET-MAD-S 1.6 cooled 6 melts of about 100 atoms (starting temperature 4000 to 4400 K) at 110 to 120 K/ps, with its pressure corrected to DFT's, to 45% of their starting temperature, and then to 300 K in a few ps. VASP, in r²SCAN+rVV10 without spin, then relaxed each glass's atoms and volume at 0 K. Springs kept the hot anions from pairing. So fast a quench leaves more disorder than a real glass has, and the composition may really crystallise or unmix.", "cell": "Number 5 of 6. One cell's values scatter about the glass's.", "atoms_in_the_cell": {"B": 3, "N": 53, "O": 5, "Si": 40}, "structure": {"method": "A learned potential's quench, last relaxed in r²SCAN+rVV10 by our DFT code.", "cubic_cell_side_angstrom": 10.371, "positions_angstrom": {"B": [[4.58, 6.68, 8.16], [0.55, 8.29, 4.88], [2.39, 1.52, 1.71]], "N": [[1.39, 4.44, 6.37], [5.04, 2.85, 9.28], [0.88, 9.64, 5.35], [2.2, 2.92, 8.79], [8.16, 6.23, 4.54], [8.89, 0.63, 5.72], [2.78, 6.51, 4.91], [6.32, 4.68, 1.02], [5.81, 9.38, 7.26], [0.97, 1.41, 6.74], [0.1, 9.42, 0.89], [1.76, 2.79, 1.27], [8.85, 3.91, 0.03], [7.83, 3.61, 2.93], [8.75, 9.56, 9.05], [9.75, 3.27, 7.95], [2.05, 7.95, 10.23], [2.35, 0.53, 0.61], [3.73, 4.29, 0.49], [9.82, 0.63, 3.28], [8.18, 7.83, 6.96], [4.28, 7.86, 8.92], [4.29, 5.24, 8.28], [7.03, 0.95, 4.07], [4.39, 9.92, 4.77], [5.88, 2.03, 1.47], [3.02, 9.6, 7.26], [8.26, 3.36, 5.51], [2.73, 8.72, 2.51], [1.01, 2.3, 4.45], [6.69, 7.13, 2.2], [1.03, 9.47, 8.49], [1.76, 5.86, 2.26], [0.3, 7.25, 5.88], [4.87, 4.44, 5.72], [3.01, 1.16, 2.96], [1.09, 5.19, 10.22], [9.69, 6.79, 9.34], [1.98, 6.87, 7.93], [6.58, 8.43, 4.79], [9.23, 5.74, 1.66], [2.75, 3.93, 3.97], [5.32, 9.86, 2.48], [10.25, 4.78, 3.96], [5.92, 10.17, 9.94], [6.94, 4.19, 7.78], [5.58, 6.75, 7.02], [7.88, 0.21, 1.12], [6.14, 1.93, 6.59], [8.46, 8.93, 3.22], [7.67, 1.77, 9.03], [0.54, 7.65, 3.52], [10.33, 1.41, 9.8]], "O": [[9.2, 5.46, 6.85], [3.6, 1.96, 5.58], [6.93, 7.75, 9.25], [5.39, 2.78, 3.95], [4.61, 5.61, 3.15]], "Si": [[3.7, 9.98, 3.14], [2.59, 8.43, 8.58], [9.07, 6.78, 5.98], [5.73, 5.89, 2.05], [6.38, 2.6, 8.25], [7.49, 7.55, 3.57], [0.22, 0.92, 5.07], [10.29, 10.03, 9.61], [5.96, 9.82, 4.05], [8.57, 10.35, 4.17], [1.4, 10.17, 6.99], [0.1, 6.07, 2.83], [2.13, 4.54, 1.14], [1.15, 3.96, 4.7], [3.64, 3.91, 9.14], [1.82, 9.19, 1.02], [2.68, 2.24, 4.22], [8.59, 4.48, 4.24], [1.05, 3.0, 7.43], [3.8, 5.15, 4.52], [9.3, 9.96, 2.0], [9.16, 2.58, 9.37], [6.12, 0.29, 1.22], [1.13, 6.73, 9.42], [7.63, 1.75, 5.65], [4.4, 9.77, 6.43], [1.62, 6.23, 6.36], [8.03, 4.45, 1.44], [5.67, 8.8, 8.97], [5.58, 5.08, 7.13], [1.57, 1.92, 10.14], [7.62, 0.22, 9.76], [8.48, 7.89, 8.69], [9.77, 5.4, 0.03], [5.01, 2.76, 5.54], [2.2, 7.21, 3.29], [6.57, 8.04, 6.46], [6.61, 2.38, 3.0], [8.53, 4.07, 7.08], [5.25, 3.38, 0.56]]}}, "density": {"method": "The volume that VASP's r²SCAN+rVV10 gave after the learned potential's quench.", "known_error": "It was 4% from the measured density (root mean square) in 45 oxide glasses and dense films.", "g_per_cm3": 2.94}, "thermal_conductivity": {"method": "Calculated by the harmonic theory of Allen and Feldman, in r²SCAN+rVV10 without spin, by our plane-wave PAW DFT code. That relaxed the cell's atoms again at its volume, to 0.003 eV/Å, and found its force constants by perturbation theory, at 500 eV and Γ. They were interpolated to 4×4×4 wavevectors, with the long-ranged forces of the Born charges. A mode's diffusivity sums its couplings to the others by the heat flux, and we gave that sum's delta function a Gaussian's standard deviation of 1.9 meV, which is four spacings of the lower half of the modes. The modes have Bose–Einstein statistics, and the structure is frozen at every temperature. Anharmonicity, the long free paths of sound waves, any electrons' heat and a film's interfaces are left out.", "known_error": "It usually reads low, and it failed its check on films. For about 55 bulk oxide glasses at room temperature, it gave a median 0.8 of the measured value, and 0.65 to 1.1 for eight in ten. About a quarter of those were measured as diffusivities, which we multiplied by our own heat capacities. For 19 oxide and nitride films the median was 0.8 too, but that range was 0.5 to 1.6, and it predicted the changes between one laboratory's films no better than assuming none. In–Zn and In–Ga–Zn oxides read 0.45 to 0.75, and no oxide of Hf or Zr could be checked. Other temperatures are nearly unchecked, and the cold values can be much lower still, as Si₃N₄'s was at 100 K.", "cautions": ["Some of these results are doubtful; see the notes after them."], "at_300_k_w_per_m_k": 1.36, "along_x_y_and_z_at_300_k_w_per_m_k": [1.36, 1.39, 1.32], "by_temperature_w_per_m_k": {"100 K": 0.482, "150 K": 0.79, "200 K": 1.03, "250 K": 1.22, "300 K": 1.36, "400 K": 1.55, "500 K": 1.67, "600 K": 1.74}, "notes_on_the_results": {"cautions": ["In this cell, halving or doubling the Gaussian changes the value at 100 K by 17%."]}}, "dielectric_response": {"method": "Perturbation theory in r²SCAN+rVV10 by our DFT code, on a shifted 2×2×2 mesh, with the ions' part from the harmonic modes at Γ. One soft mode can dominate that part in a cell.", "known_error": "These weren't themselves checked against measurements. In 356 oxide cells both constants were a median 2% above those of a method in VASP, whose static constant erred by about 25% against measured oxides. That one was 1.6 to 1.8 times too high for five of nine films with much La or Zr, and only 0.4 to 0.6 of the four highest measured constants, those of Nb₂O₅, SrTa₂O₆, LaLuO₃ and a bismuth borate.", "electronic_dielectric_constant": 3.95, "static_dielectric_constant": 7.81, "mean_born_charges_e": {"B": 2.04, "N": -2.4, "O": -1.99, "Si": 3.27}}, "run_times": ["r²SCAN+rVV10 relaxation, perturbation theory with a field and Allen–Feldman sums in our DFT code (101 atoms): 383 s on 16 vCPUs (AMD EPYC)."]}